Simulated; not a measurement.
{"formula": "LaZnSbO", "space_group": "P4/nmm", "property": "lattice thermal conductivity", "of": {"temperature_K": 300}, "method": {"name": "the phonons' Boltzmann equation with three-phonon, four-phonon and isotope scattering, and wave-like tunnelling between branches, on forces from r²SCAN", "program": "The DFT code, phono3py 4.13 and FourPhonon 1.3, with our own scripts for the force constants", "known_error": "In our test of r²SCAN near 300 K on 44 crystals that are bonded in three dimensions, it lay typically 13% above single crystals' measured values and 50% above polycrystals', and one in ten was off by a factor of 2."}, "notes": ["The crystal is taken as perfectly ordered, and any mixing of its elements on one kind of site, as in a solid solution, would usually lower the conductivity, and greatly if their masses differ widely.", "The conductivity is a mean over directions, for the perfect lattice as it is at 0 K, whether or not that survives to this temperature.", "The force constants were fitted to the forces in 90 randomly displaced supercells, without the long-range forces of Born charges, for which the crystal's gap in r²SCAN is too narrow.", "The strongest bonds set the cubic forces' share, which says little of a loosely held atom.", "The carriers' medians are weighted by the heat that each mode carries, and that of the free path needn't be the product of the other two. These medians follow whichever modes still carry the heat, so more scattering can raise them.", "The carriers' speed along a direction is only its part that way, and the figures that name no direction are of the mean.", "Branches are counted from the lowest at each wavevector.", "The phonons' mesh has 1,183 wavevectors, and a listed mode's share of the heat is that of all its equivalent wavevectors together. The modes nearest Γ also stand for the longer waves that the mesh misses, so their shares, and those of the lowest frequencies, depend on the mesh.", "Tunnelling between branches is in the conductivity, and is left out of the shares of the heat and of the medians.", "The grains' walls are taken to scatter every phonon. The values by axis within one grain have the bulk crystal's tunnelling.", "Wavevectors q are in the reciprocal axes of the conventional cell.", "The values leave out spin–orbit coupling.", "The remaining notes are on the crystal's structure and ground state.", "With spin–orbit coupling a gap in r²SCAN is usually too narrow, so it needn't be nearer the real one than the gap without."], "caution": "Some of these results are doubtful; see the notes after them.", "structure": {"origin_choice": 2, "cell": {"a": 4.228, "c": 9.602}, "sites": [["La", "2c", 0.25, 0.25, 0.3796], ["Zn", "2a", 0.75, 0.25, 0], ["Sb", "2c", 0.25, 0.25, 0.8226], ["O", "2b", 0.75, 0.25, 0.5]], "relaxed_in": "r²SCAN", "starting_structure": "a calculated one from the Materials Project"}, "values": {"conductivity_W_per_m_K": 3.7, "conductivity_by_axis_W_per_m_K": {"a": 4.8, "b": 4.8, "c": 1.4}, "isotopically_pure_conductivity_W_per_m_K": 3.7, "conductivity_in_100_nm_grains_W_per_m_K": 2.7, "conductivity_by_axis_within_one_100_nm_grain_W_per_m_K": {"a": 3.6, "b": 3.6, "c": 0.93}, "frequency_below_which_heat_is_carried_in_100_nm_grains_cm-1": {"50%": 64, "90%": 321}, "percent_of_heat_by_the_lowest_three_branches_in_100_nm_grains": 44, "lattice_thermal_diffusivity_mm2_per_s": 2.1, "isochoric_heat_capacity_MJ_per_m3_K": 1.79, "heat_carriers": {"median_free_path_nm": 15, "median_speed_km_per_s": 2.0, "median_lifetime_ps": 7.7, "percent_of_heat_capacity_that_carries_half_the_heat": 2.8}, "heat_carriers_along_the_best_direction": {"median_speed_km_per_s": 1.8, "median_lifetime_ps": 7.2, "percent_of_heat_capacity_that_carries_half_the_heat": 2.0}, "heat_carriers_along_the_worst_direction": {"median_speed_km_per_s": 1.3, "median_lifetime_ps": 19, "percent_of_heat_capacity_that_carries_half_the_heat": 0.3}, "frequency_below_which_heat_is_carried_cm-1": {"50%": 51, "90%": 304}, "percent_of_heat_by_frequency_cm-1": {"0 to 50": 49, "50 to 100": 32, "100 to 150": 3, "150 to 200": 2, "200 to 250": 0, "250 to 300": 3, "300 to 350": 7, "over 350": 4}, "percent_of_heat_by_branch": {"1": 14, "2": 18, "3": 24, "4": 7, "5": 8, "6": 4, "7 to 24": 25}, "modes_that_carry_the_most_heat": [{"branch": 3, "at": "q = (1/13, 0, 0)", "equivalent_wavevectors": 4, "frequency_cm-1": 28, "speed_km_per_s": 4.4, "lifetime_ps": 80, "percent_of_heat": 7.3}, {"branch": 3, "at": "q = (1/13, 0, 1/7)", "equivalent_wavevectors": 8, "frequency_cm-1": 31, "speed_km_per_s": 4.2, "lifetime_ps": 25, "percent_of_heat": 3.2}, {"branch": 3, "at": "q = (0, 0, 1/7)", "equivalent_wavevectors": 2, "frequency_cm-1": 15, "speed_km_per_s": 3.1, "lifetime_ps": 150, "percent_of_heat": 2.4}, {"branch": 2, "at": "q = (1/13, 1/13, 1/7)", "equivalent_wavevectors": 8, "frequency_cm-1": 25, "speed_km_per_s": 2.6, "lifetime_ps": 48, "percent_of_heat": 2.1}, {"branch": 2, "at": "q = (1/13, 1/13, 0)", "equivalent_wavevectors": 4, "frequency_cm-1": 24, "speed_km_per_s": 2.6, "lifetime_ps": 73, "percent_of_heat": 1.9}, {"branch": 2, "at": "q = (1/13, 0, 0)", "equivalent_wavevectors": 4, "frequency_cm-1": 13, "speed_km_per_s": 2.1, "lifetime_ps": 87, "percent_of_heat": 1.8}, {"branch": 2, "at": "q = (1/13, 0, 1/7)", "equivalent_wavevectors": 8, "frequency_cm-1": 15, "speed_km_per_s": 2.0, "lifetime_ps": 50, "percent_of_heat": 1.5}, {"branch": 1, "at": "q = (1/13, 0, 1/7)", "equivalent_wavevectors": 8, "frequency_cm-1": 13, "speed_km_per_s": 1.6, "lifetime_ps": 72, "percent_of_heat": 1.4}], "heat_capacity_weighted_anharmonic_linewidth_percent_of_frequency": 2.5, "cubic_forces_at_classical_thermal_displacements_percent_of_harmonic": 19, "four_phonon_percent_of_heat_carrying_phonons_scattering": 13, "tunnelling_percent_of_conductivity": 3}, "ground_state": {"method": "r²SCAN", "program": "dft", "energy_above_hull_meV_per_atom": 0, "magnetic_order": "none"}, "notes_on_the_results": {"notes": ["The conductivity would be 16% higher without four-phonon scattering, and 3% lower in the relaxation-time approximation.", "Our own correction for the longest sound waves, which phono3py's mesh samples poorly, gives 10% of the conductivity.", "Tunnelling isn't calculated again for the mean values without four-phonon scattering, with one isotope of each element and in grains, but is held at 0.13 W/(m K).", "By the fitted force constants, the lowest optical mode at Γ is 47 cm⁻¹, moving the atoms mostly perpendicular to c, with 69% of its kinetic energy on Sb and 28% on Zn; and the lowest mode of the waves that double the cell, at Z, is 19 cm⁻¹, moving the atoms mostly perpendicular to c, with 56% of its kinetic energy on La and 30% on Sb. Under 40 cm⁻¹ the fit can be off by tens of cm⁻¹, and can hide a weak instability.", "A separate calculation of its harmonic spectrum, by frozen waves, found no imaginary mode at its own wavevectors.", "The remaining notes are on the crystal's structure and ground state.", "In r²SCAN, a gap as narrow as this crystal's is often half the real one, or less."]}, "run_times": {"this_property": ["Drawing of randomly displaced supercells: 1 s on 4 vCPUs (AMD EPYC).", "r²SCAN single point, 94 runs: from 14 s (32 atoms, 3×3×3 k-mesh) to 80 s (40 atoms, 4×4×4 k-mesh) on 16 vCPUs (AMD EPYC), summing to 45 min.", "phono3py and FourPhonon, phonon Boltzmann transport with three-phonon scattering and randomly sampled four-phonon processes, after a fit of force constants to given forces (8 atoms, 1,183 three-phonon q-points): 2.9 min on 16 vCPUs (AMD EPYC).", "Together these used 13 vCPU-hours."]}}